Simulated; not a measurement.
{"formula": "Ag8SiS6", "space_group": "Pna2_1", "property": "formation and cohesive energy", "units": {"formation energy": "eV per atom", "cohesive energy": "eV per atom"}, "notes": ["The measured volume is a single paper's, mostly at room temperature, and other papers' can differ from it by 1 or 2%.", "These energies are for 0 K, without zero-point motion, and without spin–orbit coupling unless their method names it.", "The starting structure is a measured one from the Crystallography Open Database, with 60 atoms in the primitive cell.", "A method without structure_from relaxed the crystal itself. Its time sums all of its runs on this crystal, with any search of magnetic orders. A method with structure_from starts from that ground state, whose runs its time leaves out, and so does one with relaxed_again_from, which then relaxes the crystal by its own method. Runs on elements and free atoms, which many crystals share, are mostly left out too. Machines differ, so like runs' times can differ severalfold. K-points are counted before symmetry."], "caution": "Some of these results are doubtful; see the notes after them.", "calculated": {"the local density approximation": [{"method": "LDA", "program": "our DFT code", "notes": ["Its PAW files were made for PBE, and in tests two programs' LDA formation energies typically differed by 0.01 eV per atom, and by 0.02 in oxides."], "caution": "Some of these results are doubtful; see the notes after them.", "values": {"formation energy": -0.203}, "volume_above_measured_percent": -7.4, "vCPU_hours": 3.4, "longest_run": "Our DFT code, LDA relaxation (60 atoms, 16 k-points, 9 steps): 2.4 min on 16 vCPUs (AMD EPYC)"}], "GGAs": [{"method": "BLYP", "program": "our DFT code", "caution": "Some of these results are doubtful; see the notes after them.", "values": {"formation energy": -0.233}, "volume_above_measured_percent": 15.7, "vCPU_hours": 2.8, "longest_run": "Our DFT code, BLYP single point with band energies (60 atoms, 16 k-points, bands at 42 k-points): 2.2 min on 16 vCPUs (Intel Xeon)"}, {"method": "PBE", "program": "VASP 6.6.1", "caution": "Some of these results are doubtful; see the notes after them.", "values": {"formation energy": -0.201}, "volume_above_measured_percent": 4.9}, {"method": "PBE", "program": "our DFT code", "caution": "Some of these results are doubtful; see the notes after them.", "values": {"formation energy": -0.206}, "volume_above_measured_percent": 4.8, "vCPU_hours": 2.3, "longest_run": "Our DFT code, PBE relaxation (60 atoms, 12 k-points, 9 steps): 1.9 min on 16 vCPUs (AMD EPYC)"}, {"method": "PBEsol", "program": "our DFT code", "caution": "Some of these results are doubtful; see the notes after them.", "values": {"formation energy": -0.205}, "volume_above_measured_percent": -3.7, "vCPU_hours": 2.8, "longest_run": "Our DFT code, PBEsol single point with band energies (60 atoms, 24 k-points, bands at 64 k-points): 2.7 min on 16 vCPUs (AMD EPYC)"}, {"method": "PBEsol", "program": "VASP 6.6.1", "caution": "Some of these results are doubtful; see the notes after them.", "values": {"formation energy": -0.204}, "volume_above_measured_percent": -3.6}, {"method": "revPBE", "program": "our DFT code", "caution": "Some of these results are doubtful; see the notes after them.", "values": {"formation energy": -0.181}, "volume_above_measured_percent": 10.0, "vCPU_hours": 2.8, "longest_run": "Our DFT code, revPBE single point with band energies (60 atoms, 16 k-points, bands at 42 k-points): 1.7 min on 16 vCPUs (AMD EPYC)"}, {"method": "RPBE", "program": "our DFT code", "caution": "Some of these results are doubtful; see the notes after them.", "values": {"formation energy": -0.185}, "volume_above_measured_percent": 12.1, "vCPU_hours": 3.2, "longest_run": "Our DFT code, RPBE relaxation (60 atoms, 16 k-points, 8 steps): 2.9 min on 16 vCPUs (AMD EPYC)"}], "GGAs with dispersion forces": [{"method": "BEEF-vdW", "program": "VASP 6.6.1", "caution": "Some of these results are doubtful; see the notes after them.", "values": {"formation energy": -0.221}, "volume_above_measured_percent": 8.4}, {"method": "optB86b-vdW", "program": "VASP 6.6.1", "caution": "Some of these results are doubtful; see the notes after them.", "values": {"formation energy": -0.211}, "volume_above_measured_percent": -0.5}, {"method": "optB88-vdW", "program": "VASP 6.6.1", "caution": "Some of these results are doubtful; see the notes after them.", "values": {"formation energy": -0.23}, "volume_above_measured_percent": 2.6}, {"method": "PBE+D3", "program": "our DFT code", "caution": "Some of these results are doubtful; see the notes after them.", "values": {"formation energy": -0.206}, "volume_above_measured_percent": -2.7, "vCPU_hours": 2.6, "longest_run": "Our DFT code, PBE+D3 single point with band energies (60 atoms, 24 k-points, bands at 58 k-points): 2.2 min on 16 vCPUs (AMD EPYC)"}, {"method": "rev-vdW-DF2", "program": "VASP 6.6.1", "caution": "Some of these results are doubtful; see the notes after them.", "values": {"formation energy": -0.216}, "volume_above_measured_percent": 0.1}, {"method": "revPBE+D3", "program": "our DFT code", "caution": "Some of these results are doubtful; see the notes after them.", "values": {"formation energy": -0.205}, "volume_above_measured_percent": -5.1, "vCPU_hours": 2.5, "longest_run": "Our DFT code, revPBE+D3 single point with band energies (60 atoms, 24 k-points, bands at 58 k-points): 2.3 min on 16 vCPUs (AMD EPYC)"}, {"method": "rVV10", "program": "VASP 6.6.1", "caution": "Some of these results are doubtful; see the notes after them.", "values": {"formation energy": -0.212}, "volume_above_measured_percent": 4.7}, {"method": "vdW-DF-cx", "program": "VASP 6.6.1", "caution": "Some of these results are doubtful; see the notes after them.", "values": {"formation energy": -0.204}, "volume_above_measured_percent": -2.9}, {"method": "vdW-DF2", "program": "VASP 6.6.1", "caution": "Some of these results are doubtful; see the notes after them.", "values": {"formation energy": -0.274}, "volume_above_measured_percent": 17.6}, {"method": "vdW-DF3-opt2", "program": "VASP 6.6.1", "caution": "Some of these results are doubtful; see the notes after them.", "values": {"formation energy": -0.217}, "volume_above_measured_percent": -0.7}], "meta-GGAs": [{"method": "LAK", "program": "VASP 6.6.1", "values": {"formation energy": -0.38}, "volume_above_measured_percent": 10.3}, {"method": "MS2", "program": "VASP 6.6.1", "caution": "Some of these results are doubtful; see the notes after them.", "values": {"formation energy": -0.159}, "volume_above_measured_percent": -1.1}, {"method": "OFR2", "program": "VASP 6.6.1", "notes": ["In our tests this functional took one or more elements, which it isn't run on, to energies that seem too low by over 0.1 eV per atom. A compound could do the same."], "caution": "Some of these results are doubtful; see the notes after them.", "values": {"formation energy": -0.233}, "volume_above_measured_percent": -1.8}, {"method": "revTPSS", "program": "VASP 6.6.1", "notes": ["In our tests this functional took one or more elements, which it isn't run on, to energies that seem too low by over 0.1 eV per atom. A compound could do the same."], "caution": "Some of these results are doubtful; see the notes after them.", "values": {"formation energy": -0.14}, "volume_above_measured_percent": -2.9}, {"method": "r²SCAN", "program": "our DFT code", "caution": "Some of these results are doubtful; see the notes after them.", "values": {"formation energy": -0.295, "cohesive energy": 3.32}, "volume_above_measured_percent": 1.2, "vCPU_hours": 2.3, "longest_run": "Our DFT code, r²SCAN single point with band energies (60 atoms, 12 k-points, bands at 11 k-points): 3.4 min on 16 vCPUs (Intel Xeon)"}, {"method": "r²SCAN", "program": "VASP 6.6.1", "caution": "Some of these results are doubtful; see the notes after them.", "values": {"formation energy": -0.297, "cohesive energy": 3.31}, "volume_above_measured_percent": 1.1}, {"method": "r²SCAN", "program": "ABINIT 10.8.3", "caution": "Some of these results are doubtful; see the notes after them.", "values": {"formation energy": -0.293}, "volume_above_measured_percent": 1.2}, {"method": "r²SCAN+D3", "program": "our DFT code", "values": {"formation energy": -0.29}, "volume_above_measured_percent": -1.7, "vCPU_hours": 1.7, "longest_run": "Our DFT code, r²SCAN+D3 single point with band energies (60 atoms, 12 k-points, bands at 28 k-points): 83 s on 16 vCPUs (Intel Xeon)"}, {"method": "r²SCAN+D4", "program": "our DFT code", "caution": "Some of these results are doubtful; see the notes after them.", "values": {"formation energy": -0.301}, "volume_above_measured_percent": -0.9, "vCPU_hours": 1.8, "longest_run": "Our DFT code, r²SCAN+D4 single point with band energies (60 atoms, 12 k-points, bands at 28 k-points): 77 s on 16 vCPUs (AMD EPYC)"}, {"method": "r²SCAN+rVV10", "program": "our DFT code", "caution": "Some of these results are doubtful; see the notes after them.", "values": {"formation energy": -0.286, "cohesive energy": 3.53}, "volume_above_measured_percent": -1.4, "vCPU_hours": 1.9, "longest_run": "Our DFT code, r²SCAN+rVV10 single point (60 atoms, 12 k-points, spin-polarised): 83 s on 16 vCPUs (AMD EPYC)"}, {"method": "r²SCAN-L", "program": "VASP 6.6.1", "notes": ["In our tests this functional took one or more elements, which it isn't run on, to energies that seem too low by over 0.1 eV per atom. A compound could do the same."], "caution": "Some of these results are doubtful; see the notes after them.", "values": {"formation energy": -0.283}, "volume_above_measured_percent": 2.6}, {"method": "SCAN", "program": "VASP 6.6.1", "caution": "Some of these results are doubtful; see the notes after them.", "values": {"formation energy": -0.276}, "volume_above_measured_percent": 0.4}], "hybrid functionals": [{"method": "B3LYP", "program": "our DFT code", "caution": "Some of these results are doubtful; see the notes after them.", "values": {"formation energy": -0.322}, "volume_above_measured_percent": 12.8, "vCPU_hours": 5.4, "longest_run": "Our DFT code, B3LYP relaxation (60 atoms, 4 k-points, 9 steps): 5.0 min on 32 vCPUs (AMD EPYC)"}, {"method": "HSE06", "program": "our DFT code", "values": {"formation energy": -0.305}, "volume_above_measured_percent": 3.6, "vCPU_hours": 4.7, "longest_run": "Our DFT code, HSE06 relaxation (60 atoms, 4 k-points, 6 steps): 3.3 min on 32 vCPUs (Intel Xeon)"}, {"method": "HSE06+D3", "program": "our DFT code", "values": {"formation energy": -0.283}, "volume_above_measured_percent": -3.9, "vCPU_hours": 4.7, "longest_run": "Our DFT code, HSE06+D3 relaxation (60 atoms, 4 k-points, 6 steps): 3.9 min on 32 vCPUs (AMD EPYC)"}, {"method": "HSEsol", "program": "our DFT code", "values": {"formation energy": -0.299}, "volume_above_measured_percent": -2.0, "vCPU_hours": 23, "longest_run": "Our DFT code, HSEsol relaxation (60 atoms, 4 k-points, 9 steps): 36 min on 32 vCPUs (AMD EPYC)"}, {"method": "PBE0", "program": "our DFT code", "values": {"formation energy": -0.316}, "volume_above_measured_percent": 3.4, "vCPU_hours": 4.1, "longest_run": "Our DFT code, PBE0 relaxation (60 atoms, 4 k-points, 6 steps): 2.9 min on 32 vCPUs (AMD EPYC)"}, {"method": "r²SCAN0", "program": "our DFT code", "values": {"formation energy": -0.385}, "volume_above_measured_percent": 1.9, "vCPU_hours": 4.9, "longest_run": "Our DFT code, r²SCAN0 relaxation (60 atoms, 4 k-points, 7 steps): 4.6 min on 32 vCPUs (Intel Xeon)"}, {"method": "r²SCANh", "program": "our DFT code", "values": {"formation energy": -0.332}, "volume_above_measured_percent": 1.5, "vCPU_hours": 4.4, "longest_run": "Our DFT code, r²SCANh relaxation (60 atoms, 4 k-points, 6 steps): 3.8 min on 32 vCPUs (Intel Xeon)"}]}, "without_a_value": [{"methods": ["HSE06 in VASP"], "why": "It gave no result. The cell is over our size limit for HSE06 in VASP, which counts its volume, electrons and k-points."}, {"methods": ["AM05 in VASP"], "why": "It ran, and gave no value of this that we count. Its report says: Elemental S couldn't be calculated in AM05, so there is no formation energy."}], "notes_on_the_results": {"notes_on_several_methods": [{"methods": ["LDA", "BLYP", "PBE", "PBEsol", "revPBE", "RPBE", "BEEF-vdW", "optB86b-vdW", "optB88-vdW", "PBE+D3", "rev-vdW-DF2", "revPBE+D3", "rVV10", "vdW-DF-cx", "vdW-DF2", "vdW-DF3-opt2", "MS2", "OFR2", "revTPSS", "r²SCAN", "r²SCAN+D4", "r²SCAN+rVV10", "r²SCAN-L", "SCAN", "B3LYP"], "note": "Its relaxation moved far from the starting structure, so its bonding may differ from the real crystal's."}]}}